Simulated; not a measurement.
{"formula": "FeRuIr3", "space_group": "C2/m", "property": "magnetic ground state among collinear orders", "method": {"name": "r²SCAN", "program": "dft", "known_error": "On metals of V to Ni other than oxides and halides in our tests, it told rightly whether a magnet has a net moment or is an antiferromagnet in 82 of 96, made strong magnets' net moments 14% too large on average, and gave moments to 13 of 22 that have no magnetic order. Its competing phases and elements may have used any of our builds. Put on one zero, their energies agreed within 0.13 meV per atom in nine of ten, but about one magnetic run in fifty ended in another state."}, "notes": ["The moments are spins alone, and a site's is that within a sphere whose radius is about 0.4 of its atom's shortest bond.", "A label such as Ir1 counts that element's sites, in the structure's order.", "The values with spin–orbit coupling rest on a further run, with no atom moved and the spins started along c. All the others leave it out.", "r²SCAN puts the magnetic metals Cr, Fe and Co too low in energy beside many of their compounds, so one that has been made can seem unstable, most of all where that element is among its competing phases.", "Plain r²SCAN's moments in the antiferromagnetic metals that we tested were about right where the measured ones are large, but 1 to 2 μB too high where those are about 2 μB or less. Plain r²SCAN also gives moments, small or large, to many metals that have no magnetic order."], "caution": "Some of these results are doubtful; see the notes after them.", "structure": {"cell": {"a": 9.799, "b": 2.716, "c": 10.299, "beta": 93.23}, "sites": [["Fe", "4i", 0.1355, 0, 0.4848], ["Ru", "4i", 0.3333, 0, 0.0829], ["Ir", "4i", 0.0675, 0, 0.1167], ["Ir", "4i", 0.2654, 0, 0.7128], ["Ir", "4i", 0.4667, 0, 0.3245]], "relaxed_in": "r²SCAN", "starting_structure": "a calculated one from the Alexandria database"}, "values": {"magnetic_order": "antiferromagnetic", "kind_of_order_is_decided_in_this_method": true, "net_moment_μB_per_formula_unit": 0.0, "site_moments_μB": {"Fe": [3.05, -3.05], "Ir1": [0.07, -0.07], "Ir2": [0.14, -0.14]}, "with_spin_orbit": {"sizes_of_spin_moments_μB": {"Fe": 3.03}}, "without_it_on_the_same_k_points": {"sizes_of_spin_moments_μB": {"Fe": 3.05}}, "list_of_orders": [{"order": "parallel spins", "energy_meV_per_magnetic_atom": 0}, {"order": "spins opposed in none of the Fe–Fe pairs at 2.55 Å, none at 2.71 Å, none at 2.75 Å and all at 10.23 Å", "energy_meV_per_magnetic_atom": 1.5}, {"order": "the ground state's order (spins opposed in all of the Fe–Fe pairs at 2.55 Å, none at 2.71 Å, none at 2.75 Å and all at 10.23 Å)", "energy_meV_per_magnetic_atom": 10.9}, {"order": "spins opposed in none of the Fe–Fe pairs at 2.55 Å, none at 2.71 Å, all at 2.75 Å and all at 10.23 Å", "energy_meV_per_magnetic_atom": 21}]}, "ground_state": {"method": "r²SCAN", "program": "dft", "energy_above_hull_meV_per_atom": 60}, "notes_on_the_results": {"notes": ["By their coarse meshes of k-points, the list's energies can be several meV off.", "Spins are parallel out to 2.63 Å, and opposed in all of the Fe–Fe pairs at 2.69 Å and in none at 2.72 Å. The spins form (100) layers 2.2 to 2.7 Å apart, two up and two down.", "This is the lowest state found from 14 collinear starts. The list's distances and energies, per Fe, are from rougher runs with fewer k-points, on the structure relaxed from parallel spins. With the two compared states relaxed and with the full k-points, this state lies 21 meV per Fe below parallel spins. The list leaves out further states, from +23 up.", "This order ends lower than in the list, after a relaxation that shifts atoms by up to 0.07 Å."]}}